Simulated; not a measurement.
{"formula": "Pr2(HPO3)3·H2O", "space_group": "P2_1/c", "property": "relaxed structure and formation energy", "method": {"name": "r²SCAN", "program": "our DFT code", "known_error": "On compounds of trivalent lanthanides with 4f in the core in our tests, it missed measured volumes by 1.5% and five formation enthalpies by 0.1 eV per atom on average. Its competing phases and elements may have used any of our builds. Put on one zero, their energies agreed within 0.13 meV per atom in nine of ten, but about one magnetic run in fifty ended in another state."}, "notes": ["A learned potential took the relaxation's first steps, and DFT finished it. No distortion of lower symmetry was looked for, except any that an order of spins or orbitals brings, so the crystal may be unstable against one.", "The hull is built from a list of measured and predicted phases of these elements, in the same method. Most of those were relaxed by a learned potential and then loosely by DFT, which in a few left the potential's cell as it was.", "The formation energy leaves out zero-point energy, which matters with so much hydrogen.", "A label such as Pr1 counts that element's sites, in the structure's order.", "Our list of phases has no other structure of this formula, so none was compared.", "Pr is calculated as trivalent, with its 4f electrons held in the core, so their moment and levels are left out. Its PAW file is pslibrary's, regenerated with an added f projector that was set by agreement with VASP.", "Holding 4f in the core leaves false steps in formation energy from one lanthanide to the next. In our tests against measurement, and relative to La₂O₃, the sesquioxides in plain r²SCAN are bound too weakly by 0.4 eV for each Pr, 0.25 for Nd and 0.1 for Sm, and too strongly by up to 0.1 for Tb to Er and 0.2 for Tm. Gd's and Lu's, with 4f in the valence, are 0.15 and 0.2 too weak on that scale. The steps are smaller in alloys. The energy above the hull mostly cancels these steps. A frozen 4f shell overstates the lanthanides' contraction. In our r²SCAN tests against measured cells, insulators' volumes were typically 2% too large with Pr or Nd and 1 to 2% too small with Dy to Tm, against 0.5% too large with Y, La or Lu. Pr's filled 4f level can really lie above the anions' bands, and narrow the gap greatly. Pr₂O₃'s measured optical gap is 3.9 eV (quoted by Boust et al., arXiv:2110.00400), while in our test HSE06 gave 5.3 with Pr's 4f shell frozen.", "The gap in r²SCAN is usually too narrow, unless a real 4f level lies inside it."], "structure": {"cell": {"a": 9.631, "b": 8.043, "c": 13.609, "beta": 113.49}, "sites": [["Pr", "4e", 0.0903, 0.2131, 0.462], ["Pr", "4e", 0.317, 0.079, 0.2676], ["H", "4e", 0.1439, 0.7453, 0.3336], ["H", "4e", 0.2788, 0.0714, 0.83], ["H", "4e", 0.3056, 0.7296, 0.5212], ["H", "4e", 0.3606, 0.0308, 0.7516], ["H", "4e", 0.4972, 0.1074, 0.0204], ["P", "4e", 0.0447, 0.6158, 0.3286], ["P", "4e", 0.2679, 0.6951, 0.1], ["P", "4e", 0.4446, 0.2488, 0.0542], ["O", "4e", 0.057, 0.1681, 0.1144], ["O", "4e", 0.061, 0.0883, 0.2897], ["O", "4e", 0.14, 0.0362, 0.8796], ["O", "4e", 0.1444, 0.564, 0.0445], ["O", "4e", 0.1925, 0.6719, 0.6434], ["O", "4e", 0.3361, 0.1894, 0.1053], ["O", "4e", 0.3451, 0.1167, 0.7974], ["O", "4e", 0.3431, 0.1556, 0.453], ["O", "4e", 0.4115, 0.6181, 0.1809], ["O", "4e", 0.4179, 0.66, 0.8707]], "relaxed_in": "r²SCAN", "before_relaxation": {"source": "a calculated one from the Materials Project", "space_group": "P2_1/c", "cell": {"a": 9.751, "b": 8.074, "c": 13.698, "beta": 113.05}, "sites": [["Pr", "4e", 0.0919, 0.2115, 0.464], ["Pr", "4e", 0.3194, 0.0808, 0.2682], ["H", "4e", 0.1404, 0.7384, 0.3284], ["H", "4e", 0.2695, 0.0714, 0.8286], ["H", "4e", 0.2963, 0.7363, 0.516], ["H", "4e", 0.3593, 0.0284, 0.7545], ["H", "4e", 0.4998, 0.1135, 0.0162], ["P", "4e", 0.0377, 0.6133, 0.3242], ["P", "4e", 0.2665, 0.6959, 0.1004], ["P", "4e", 0.4442, 0.2496, 0.0536], ["O", "4e", 0.0605, 0.173, 0.1177], ["O", "4e", 0.0686, 0.0875, 0.2936], ["O", "4e", 0.1276, 0.0423, 0.8735], ["O", "4e", 0.1451, 0.5602, 0.0517], ["O", "4e", 0.1924, 0.6669, 0.6419], ["O", "4e", 0.337, 0.1808, 0.1034], ["O", "4e", 0.3402, 0.1155, 0.7987], ["O", "4e", 0.3416, 0.1515, 0.4548], ["O", "4e", 0.4124, 0.6252, 0.181], ["O", "4e", 0.4212, 0.6587, 0.8693]]}}, "values": {"formation_energy_eV_per_atom": -2.245, "energy_above_hull_meV_per_atom": 29, "band_gap_eV": 6.24, "gap_is_direct": false, "least_direct_gap_eV": 6.26, "density_g_per_cm3": 3.71, "volume_Å3_per_atom": 12.09, "magnetic_order_without_4f_moments": "none", "dimensions_of_bonding": 3, "is_polar": false, "nearest_neighbours_Å": {"H–O": 0.98, "H–P": 1.4, "P–O": 1.5, "Pr–O": 2.35}, "neighbours": {"Pr1 and Pr2": "8 O at 2.35 to 2.69 Å", "H1, H3 and H5": "1 P at 1.40 Å", "H2 and H4": "1 O at 0.98 Å, facing 1 O at 1.72 to 1.74 Å (O–H···O 166 to 173°)", "P1, P2 and P3": "1 H at 1.40 Å and 3 O at 1.50 to 1.54 Å", "O1, O2, O4, O5, O6 and O8": "1 P at 1.53 to 1.54 Å and 2 Pr at 2.42 to 2.69 Å", "O3, O9 and O10": "1 P at 1.50 to 1.52 Å and 1 Pr at 2.35 to 2.45 Å", "O7": "2 H at 0.98 Å (109° apart) and 1 Pr at 2.48 Å"}, "lowest_mixture_of_other_formulas": [{"formula": "PrPO4", "space_group": "P2_1/c", "share_of_atoms": 0.6, "formation_energy_eV_per_atom": -3.246, "structure_is_from": "the Materials Project"}, {"formula": "(H3PO4)2·H2O", "space_group": "P2_1/c", "share_of_atoms": 0.211, "formation_energy_eV_per_atom": -1.527, "structure_is_from": "the Materials Project"}, {"formula": "PH3", "space_group": "Pnma", "share_of_atoms": 0.111, "formation_energy_eV_per_atom": -0.032, "structure_is_from": "our own calculations"}, {"formula": "H2", "share_of_atoms": 0.078}], "energy_above_that_mixture_meV_per_atom": 29}, "measured": ["Measured at an unlisted temperature: a = 9.620 Å, b = 8.005 Å, c = 13.357 Å and β = 112.62° (Foulon et al., Acta Crystallographica C, 1993; COD 2002025). The relaxed volume is 1.8% larger. In the measured cell, the relaxed fractional coordinates put every atom but H within 0.06 Å of its measured place, and every H within 0.61 Å. A measured place of H is often rough, above all where it was found with X-rays, which hardly see H and put it too near the atom that it is bonded to.", "Measured: volume 11.87 Å³/atom (diffraction).", "Measured: volume 11.94 Å³/atom (diffraction)."], "notes_on_the_results": {"notes": ["Through its 8 O, Pr1 shares edges with 3 Pr and 2 P, and corners with 1 Pr and 4 P. Through its 8 O, Pr2 shares edges with 2 Pr and 1 P, and corners with 1 Pr and 5 P. Through its 3 O, each P shares an edge with 1 Pr, and corners with 3 Pr.", "The formation energy is relative to double hcp Pr, H₂ molecules, black P (measured enthalpies usually start from red P or else from white P, which lies higher) and O₂ molecules.", "The relaxed crystal is itself among the listed phases, one from the Materials Project, and the Materials Project or the COD lists a sample in its space group.", "No moments survive from a start with parallel spins.", "The band gap is indirect, from the zone-boundary point k = (0.5, 0.5, 0) to the zone-boundary point k = (0.5, 0, 0). The least direct gap lies at the zone-boundary point k = (0.5, 0, 0). Here k is in the reciprocal axes of the conventional cell."]}, "run_times": {"relaxation_and_ground_state": ["The learned potential PET-OMat, first guess at the structure, which DFT may not use (80 atoms): 19 s on 4 vCPUs (AMD EPYC).", "Our DFT code, r²SCAN single point, 2 runs (80 atoms): 16 s (12 k-points, spin-polarised) and 19 s (40 k-points) on 16 vCPUs (AMD EPYC).", "Our DFT code, r²SCAN relaxation (80 atoms, 12 k-points, 8 steps): 27 s on 16 vCPUs (AMD EPYC).", "Our DFT code, r²SCAN single point with band energies, 3 runs (80 atoms, 12 k-points): from 30 s (bands at 23 k-points) to 47 s (bands at 44 k-points) on 16 vCPUs (AMD EPYC), summing to 1.9 min.", "Together these used 48 vCPU-minutes."]}}